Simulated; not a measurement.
{"series": "The ions of MoO(NMe2)ₙ, in the gas", "what_changes": "the number of NMe2 ligands, n", "about": "These values are gathered from the members' own records, and the series may have further members that aren't given here. A pair of members is compared in the methods that have both. The methods disagree on it if two put it in opposite orders, each by more than any stated margin, and it's otherwise too close to tell if one is within that margin. Signs are counted likewise. A percentage is null where the mean size is within the margin. Agreement between methods doesn't show that they're right.", "quantities": [{"quantity": "the vertical ionisation energy, in eV", "methods_and_checks": ["Single points in PySCF, in a triple-zeta basis with diffuse functions (quadruple zeta for CCSD(T)), on ωB97X-D3(BJ) structures, with a shared spin–orbit shift and, unless the value is vertical, zero-point energy. A member may never have been made. The check that follows covers only the members that are marked as within it. On 24 measured vertical ionisation energies of transition metals' compounds (d⁰ and d¹⁰ halides and oxides, metallocenes and two carbonyls), ωB97M-V is off by a mean of 0.22 eV (2.3%), which passes the limit of 5% that was set beforehand, as do its trends."], "members": [{"member": "MoO", "note": "In the reference determinant of B2GP-PLYP-D3(BJ), MoO⁺ at the neutral's structure is a mixture of spins (⟨S²⟩ is 4.06, against 3.75 for a pure quartet), which makes B2GP-PLYP-D3(BJ) less sure.", "ωB97M-V": 7.65, "PBE0-D3(BJ)": 7.73, "r²SCAN-D4": 7.72, "B2GP-PLYP-D3(BJ)": 7.6, "CCSD(T)": 7.46}, {"member": "MoO(NMe2)", "ωB97M-V": 7.22, "PBE0-D3(BJ)": 7.28, "r²SCAN-D4": 7.33, "B2GP-PLYP-D3(BJ)": 7.14, "CCSD(T)": 7.27}, {"member": "MoO(NMe2)2", "note": "In the reference determinant of B2GP-PLYP-D3(BJ), MoO(NMe2)2⁺ at the neutral's structure is a mixture of spins (⟨S²⟩ is 0.96, against 0.75 for a pure doublet), which makes B2GP-PLYP-D3(BJ) less sure.", "ωB97M-V": 6.39, "PBE0-D3(BJ)": 6.08, "r²SCAN-D4": 5.9, "B2GP-PLYP-D3(BJ)": 6.18}], "agreement": {"margin": 0.05, "all methods": {"on_each_member's_sign": {"agree": 3, "disagree": 0}, "on_each_pair's_order": {"agree": 3, "disagree": 0}}, "PBE0-D3(BJ) against ωB97M-V": {"on_each_member's_sign": {"agree": 3, "disagree": 0}, "on_each_pair's_order": {"agree": 3, "disagree": 0}, "mean_difference": -0.0567, "mean_absolute_difference_as_percent_of_the_mean_size": 2.1, "mean_absolute_difference_in_changes_between_members_as_percent_of_their_mean_size": 31.0}, "r²SCAN-D4 against ωB97M-V": {"on_each_member's_sign": {"agree": 3, "disagree": 0}, "on_each_pair's_order": {"agree": 3, "disagree": 0}, "mean_difference": -0.103, "mean_absolute_difference_as_percent_of_the_mean_size": 3.2, "mean_absolute_difference_in_changes_between_members_as_percent_of_their_mean_size": 47.6}, "B2GP-PLYP-D3(BJ) against ωB97M-V": {"on_each_member's_sign": {"agree": 3, "disagree": 0}, "on_each_pair's_order": {"agree": 3, "disagree": 0}, "mean_difference": -0.113, "mean_absolute_difference_as_percent_of_the_mean_size": 1.6, "mean_absolute_difference_in_changes_between_members_as_percent_of_their_mean_size": 12.7}, "CCSD(T) against ωB97M-V": {"on_each_member's_sign": {"agree": 2, "disagree": 0}, "on_each_pair's_order": {"agree": 1, "disagree": 0}, "mean_difference": -0.07, "mean_absolute_difference_as_percent_of_the_mean_size": 1.6, "mean_absolute_difference_in_changes_between_members_as_percent_of_their_mean_size": 55.8}}}, {"quantity": "the adiabatic ionisation energy, in eV", "methods_and_checks": ["Single points in PySCF, in a triple-zeta basis with diffuse functions (quadruple zeta for CCSD(T)), on ωB97X-D3(BJ) structures, with a shared spin–orbit shift and, unless the value is vertical, zero-point energy. A member may never have been made. Each ion has the lowest form that any start reached. Other isomers weren't searched for, and may lie lower. The check that follows covers only the members that are marked as within it. On 23 measured adiabatic ionisation energies of transition metals' compounds (small oxides, carbonyls, Cp compounds and three monofluorides), ωB97M-V is off by a mean of 0.22 eV (2.9%), which passes the limit of 5% that was set beforehand, as do its trends."], "members": [{"member": "MoO", "note": "It's within the check. The methods disagree on the spin of MoO⁺: the doublet is lower in ωB97M-V, by up to 0.10 eV. The relaxed MoO⁺ is taken as the quartet in every method.", "ωB97M-V": 7.53, "PBE0-D3(BJ)": 7.63, "r²SCAN-D4": 7.67, "B2GP-PLYP-D3(BJ)": 7.39, "CCSD(T)": 7.41}, {"member": "MoO(NMe2)", "ωB97M-V": 7.11, "PBE0-D3(BJ)": 7.19, "r²SCAN-D4": 7.26, "B2GP-PLYP-D3(BJ)": 7.06, "CCSD(T)": 7.22}, {"member": "MoO(NMe2)2", "ωB97M-V": 6.35, "PBE0-D3(BJ)": 6.06, "r²SCAN-D4": 5.92, "B2GP-PLYP-D3(BJ)": 6.11}], "agreement": {"margin": 0.05, "all methods": {"on_each_member's_sign": {"agree": 3, "disagree": 0}, "on_each_pair's_order": {"agree": 3, "disagree": 0}}, "PBE0-D3(BJ) against ωB97M-V": {"on_each_member's_sign": {"agree": 3, "disagree": 0}, "on_each_pair's_order": {"agree": 3, "disagree": 0}, "mean_difference": -0.0367, "mean_absolute_difference_as_percent_of_the_mean_size": 2.2, "mean_absolute_difference_in_changes_between_members_as_percent_of_their_mean_size": 33.1}, "r²SCAN-D4 against ωB97M-V": {"on_each_member's_sign": {"agree": 3, "disagree": 0}, "on_each_pair's_order": {"agree": 3, "disagree": 0}, "mean_difference": -0.0467, "mean_absolute_difference_as_percent_of_the_mean_size": 3.4, "mean_absolute_difference_in_changes_between_members_as_percent_of_their_mean_size": 49.2}, "B2GP-PLYP-D3(BJ) against ωB97M-V": {"on_each_member's_sign": {"agree": 3, "disagree": 0}, "on_each_pair's_order": {"agree": 3, "disagree": 0}, "mean_difference": -0.143, "mean_absolute_difference_as_percent_of_the_mean_size": 2.0, "mean_absolute_difference_in_changes_between_members_as_percent_of_their_mean_size": 16.1}, "CCSD(T) against ωB97M-V": {"on_each_member's_sign": {"agree": 2, "disagree": 0}, "on_each_pair's_order": {"agree": 1, "disagree": 0}, "mean_difference": -0.005, "mean_absolute_difference_as_percent_of_the_mean_size": 1.6, "mean_absolute_difference_in_changes_between_members_as_percent_of_their_mean_size": 54.8}}}, {"quantity": "the adiabatic electron affinity, in eV", "methods_and_checks": ["Single points in PySCF, in a triple-zeta basis with diffuse functions (quadruple zeta for CCSD(T)), on ωB97X-D3(BJ) structures, with a shared spin–orbit shift and, unless the value is vertical, zero-point energy. A member may never have been made. Each ion has the lowest form that any start reached. Other isomers weren't searched for, and may lie lower. The check that follows covers only the members that are marked as within it. On 36 measured adiabatic electron affinities of transition metals' compounds (mostly oxides and carbonyls, with only two halides), ωB97M-V is off by a mean of 0.20 eV (9.8%), which passes the limit of 12% that was set beforehand, as do its trends."], "members": [{"member": "MoO", "note": "It's within the check. The methods disagree on the spin of MoO⁻: the sextet is lower in PBE0-D3(BJ) and r²SCAN-D4, by up to 0.23 eV. The relaxed MoO⁻ is taken as the quartet in every method.", "ωB97M-V": 1.18, "PBE0-D3(BJ)": 0.92, "r²SCAN-D4": 0.88, "B2GP-PLYP-D3(BJ)": 1.05, "CCSD(T)": 1.24}, {"member": "MoO(NMe2)", "note": "In the reference determinant of B2GP-PLYP-D3(BJ), MoO(NMe2)⁻ is a mixture of spins (⟨S²⟩ is 2.22, against 2.00 for a pure triplet), which makes B2GP-PLYP-D3(BJ) less sure.", "ωB97M-V": 0.85, "PBE0-D3(BJ)": 0.62, "r²SCAN-D4": 0.58, "B2GP-PLYP-D3(BJ)": 0.72, "CCSD(T)": 0.85}, {"member": "MoO(NMe2)2", "ωB97M-V": 0.73, "PBE0-D3(BJ)": 0.69, "r²SCAN-D4": 0.64, "B2GP-PLYP-D3(BJ)": 0.5}], "agreement": {"margin": 0.05, "all methods": {"on_each_member's_sign": {"agree": 3, "disagree": 0}, "on_each_pair's_order": {"agree": 2, "disagree": 1}}, "PBE0-D3(BJ) against ωB97M-V": {"on_each_member's_sign": {"agree": 3, "disagree": 0}, "on_each_pair's_order": {"agree": 2, "disagree": 1}, "mean_difference": -0.177, "mean_absolute_difference_as_percent_of_the_mean_size": 19.2, "mean_absolute_difference_in_changes_between_members_as_percent_of_their_mean_size": 48.9}, "r²SCAN-D4 against ωB97M-V": {"on_each_member's_sign": {"agree": 3, "disagree": 0}, "on_each_pair's_order": {"agree": 2, "disagree": 1}, "mean_difference": -0.22, "mean_absolute_difference_as_percent_of_the_mean_size": 23.9, "mean_absolute_difference_in_changes_between_members_as_percent_of_their_mean_size": 46.7}, "B2GP-PLYP-D3(BJ) against ωB97M-V": {"on_each_member's_sign": {"agree": 3, "disagree": 0}, "on_each_pair's_order": {"agree": 3, "disagree": 0}, "mean_difference": -0.163, "mean_absolute_difference_as_percent_of_the_mean_size": 17.8, "mean_absolute_difference_in_changes_between_members_as_percent_of_their_mean_size": 22.2}, "CCSD(T) against ωB97M-V": {"on_each_member's_sign": {"agree": 2, "disagree": 0}, "on_each_pair's_order": {"agree": 1, "disagree": 0}, "mean_difference": 0.03, "mean_absolute_difference_as_percent_of_the_mean_size": 3.0, "mean_absolute_difference_in_changes_between_members_as_percent_of_their_mean_size": 18.2}}}, {"quantity": "the peak of the total cross section for ionisation by electrons, in Å²", "methods_and_checks": ["The binary-encounter-Bethe (BEB) model, on PySCF's Hartree–Fock orbitals with its threshold moved to DFT's ionisation energy, or on G₀W₀'s levels from ωB97X-D3(BJ). Both have core potentials beyond Ne. On 1 measured peak cross section of a transition metal's compound, BEB on Hartree–Fock's levels is off by 0.30 Å² (2.0%), but that is too few to judge."], "members": [{"member": "MoO", "BEB on Hartree–Fock's levels": 6.78, "BEB on G₀W₀'s levels": 7.77}, {"member": "MoO(NMe2)", "BEB on Hartree–Fock's levels": 13.4, "BEB on G₀W₀'s levels": 15.8}, {"member": "MoO(NMe2)2", "BEB on Hartree–Fock's levels": 21.5, "BEB on G₀W₀'s levels": 24.8}], "agreement": {"BEB on G₀W₀'s levels against BEB on Hartree–Fock's levels": {"on_each_member's_sign": {"agree": 3, "disagree": 0}, "on_each_pair's_order": {"agree": 3, "disagree": 0}, "mean_difference": 2.23, "mean_absolute_difference_as_percent_of_the_mean_size": 16.1, "mean_absolute_difference_in_changes_between_members_as_percent_of_their_mean_size": 15.7}}}, {"quantity": "the mean static electronic polarisability, in Å³", "methods_and_checks": ["ωB97M-V without its VV10 term, in PySCF, with all electrons in x2c-TZVPPall and diffuse functions. The polarisability is the electronic part alone, from the dipole in small static fields. The check that follows covers only the members that are marked as within it. On 16 measured polarisabilities (of hydrides, halides, three metallocenes and OsO4), ωB97M-V is off by a mean of 0.31 Å³ (3.6%), which passes the limit of 6% that was set beforehand, as do its trends."], "members": [{"member": "MoO", "ωB97M-V": 10.3}, {"member": "MoO(NMe2)", "ωB97M-V": 13.2}, {"member": "MoO(NMe2)2", "ωB97M-V": 18.5}]}]}